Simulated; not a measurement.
{"formula": "Sr2Ti4O9F2", "space_group": "C2/m", "property": "spin–orbit splittings at the band edges", "method": {"name": "r²SCAN with spin–orbit coupling", "program": "dft", "known_error": "In our tests on 11 semiconductors with no atom heavier than tellurium, r²SCAN's split-off energies were typically 5% under the measured ones (in Carrier and Wei, arXiv:cond-mat/0403409), while its gaps are usually too narrow, and its spin splittings have had only one test against measurement (Sakano et al., arXiv:1205.3005)."}, "notes": ["The bands, and so the gap, were made self-consistent with spin–orbit coupling, with no atom moved.", "The crystal has an inversion, which with time reversal keeps every level twofold, so no band's spins are split.", "Coordinates of k are in the reciprocal axes of the conventional cell.", "The remaining notes are on the crystal's structure and ground state.", "In a wide-gap oxide of Ti, V, Nb, Ta, Mo or W, the gap in r²SCAN is typically 0 to 15% below the measured edge of absorption, by our tests."], "structure": {"cell": {"a": 14.772, "b": 3.815, "c": 10.285, "beta": 133.86}, "sites": [["Sr", "4i", 0.4175, 0, 0.1476], ["Ti", "4i", 0.1168, 0, 0.544], ["Ti", "4i", 0.1624, 0, 0.2296], ["O", "2a", 0, 0, 0], ["O", "4i", 0.0639, 0, 0.6643], ["O", "4i", 0.1117, 0, 0.3421], ["O", "4i", 0.3042, 0, 0.7608], ["O", "4i", 0.3529, 0, 0.4364], ["F", "4i", 0.2084, 0, 0.0576]], "relaxed_in": "r²SCAN", "starting_structure": "a guess, made by putting other elements into another crystal's structure, and relaxing or resizing it with learned potentials"}, "values": {"r²SCAN_gap_without_the_coupling_eV": 3.05, "r²SCAN_gap_with_the_coupling_eV": 3.05, "valence_top_at": "near k = (0, 0.39, 0.5)", "conduction_bottom_at": "zone-boundary point k = (1, 0, −0.5)", "valence_spin_splitting_meV": 0, "valence_spin_splitting_coefficient_α_eV_Å": 0, "conduction_spin_splitting_meV": 0, "conduction_spin_splitting_coefficient_α_eV_Å": 0}, "ground_state": {"method": "r²SCAN", "program": "dft", "energy_above_hull_meV_per_atom": 2, "magnetic_order": "none"}, "notes_on_the_results": {"notes": ["Without the coupling, neither edge is a threefold level that lies clear of the other bands, so no split-off energy is given."]}, "run_times": {"this_property": ["r²SCAN+SOC single point with band energies (17 atoms, 48 k-points, with a search for the band edges over many further k-points): 15 s on 16 vCPUs (AMD EPYC)."]}}